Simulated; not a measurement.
{"material": "amorphous Hf₅₀Y₃₁Zr₁₉ oxide", "family": "amorphous high-κ oxides", "design": {"base": "Hf", "second": "Zr", "second_percent": 19, "third": "Y", "third_percent": 31, "fourth": null, "fourth_percent": 0, "nitrogen": 0}, "nominal_atomic_percent": {"Hf": 17.57, "O": 64.85, "Y": 10.9, "Zr": 6.68}, "method": "One cell of this glass, which learned potentials quenched from the melt and DFT then relaxed. One cell's values scatter about the glass's. Springs kept the hot anions from pairing. So fast a quench leaves more disorder than a real glass has, and the composition may really crystallise or unmix. VASP then calculated the cells in r²SCAN+rVV10 at one k-point, without spin. A cell counts as relaxed if no force is over 0.15 eV/Å. A learned potential proposes how the ions follow a strain or a field, and directions in which it slides are pinned. That can leave one cell's modulus a fifth too high. The moduli are Voigt's averages, an upper bound. Neighbours are counted within 1.32 times the cation's usual distance to its three nearest anions, and their means are over the cations. The mean bond length averages each kind of bond's median. The formation energy is from the elements' crystals and molecules, whose runs had their own cutoff and k-meshes, with no correction. The electrons' responses are plain r²SCAN's. The spectrum is of independent electrons on a finer mesh, with the empty bands raised by HSE06's shift. Tauc's line is fitted where α is 30,000 to 200,000 per cm, and no gap is given where it ends well below the cells' lowest transitions. The index is at 633 nm, from ε∞ in a finite field, with that spectrum's dispersion.", "check_against_measurements": {"summary": "Against measurements on dense films and bulk glasses of oxides and oxynitrides, this method's mean error, and its root-mean-square error in a change, were: density 1% low and 5% (45 cases); Young's modulus 18% low and 21% (29 cases); index 1% high and 3% (34 cases); dielectric constant κ 3% low and 37% (76 cases); Tauc gap 13% low and 23% (31 cases, and 1 with no value). Over amorphous materials of all sorts, they were 1% high and 2% for 50 bond lengths, and 1% high and 13% for 53 coordination numbers. No formation energy or thermal conductivity was compared.", "properties": {"density": {"bar": "met", "least_change_taken_as_resolved": "12%"}, "Young's modulus": {"bar": "missed, with an error in a change of 21% (23% among films), against a bar of 11% and 64% for predicting no change", "least_change_taken_as_resolved": "26%"}, "refractive index": {"bar": "missed, with an error in a change of 4.1% among films, against a bar of 3.5% and 19% for predicting no change", "least_change_taken_as_resolved": "7%"}, "dielectric constant κ": {"bar": "missed, with an error in a change of 37% (45% among films), against a bar of 15% and 90% for predicting no change", "least_change_taken_as_resolved": "57%"}, "Tauc gap": {"bar": "missed, with an error in a change of 23%, against a bar of 9% and 39% for predicting no change", "least_change_taken_as_resolved": "26%"}, "mean bond length": {"bar": "missed, with an error in a change of 2.7% among films, against a bar of 2% and 22% for predicting no change", "least_change_taken_as_resolved": "4%"}, "mean coordination number": {"bar": "missed, with an error in a change of 13% (15% among films), against a bar of 10% and 69% for predicting no change", "least_change_taken_as_resolved": "17%"}}}, "atoms_in_the_cell": {"Hf": 17, "O": 63, "Y": 10, "Zr": 7}, "density_g_per_cm3": 7.296, "youngs_modulus_gpa": 137.626, "mean_coordination": 6.441, "mean_bond_length_angstrom": 2.176, "formation_energy_ev_per_atom": -3.773, "static_dielectric_constant": 20.101, "refractive_index": 2.063, "tauc_gap_ev": 5.468, "bulk_modulus_gpa": 139.802, "shear_modulus_gpa": 51.51, "electronic_dielectric_constant": 4.132, "hse06_gap_between_levels_at_gamma_ev": 5.094, "failures": [], "structure_from_the_learned_potential": {"cubic_cell_side_angstrom": 10.845, "positions_angstrom": {"Hf": [[3.523, 0.509, 3.18], [6.943, 9.75, 2.428], [4.391, 7.415, 3.251], [3.14, 5.256, 5.484], [2.376, 2.515, 1.112], [6.136, 1.108, 4.996], [3.819, 8.922, 8.549], [9.713, 0.376, 4.971], [1.971, 0.784, 9.263], [10.293, 2.871, 7.303], [8.534, 3.108, 2.737], [10.484, 3.733, 10.561], [6.919, 8.947, 9.632], [10.07, 7.049, 10.618], [1.629, 5.847, 8.734], [0.198, 9.252, 7.863], [0.535, 3.085, 3.778]], "O": [[5.442, 6.568, 1.641], [4.755, 5.028, 6.666], [0.164, 8.41, 0.874], [8.807, 2.667, 0.71], [2.27, 2.269, 3.238], [3.284, 9.232, 2.909], [0.481, 4.102, 8.717], [2.451, 10.713, 4.88], [2.816, 3.398, 6.328], [0.41, 2.017, 5.47], [5.485, 10.134, 8.821], [7.27, 4.601, 2.284], [4.37, 5.344, 3.818], [3.081, 7.269, 4.785], [7.244, 8.166, 7.722], [9.632, 4.298, 3.848], [5.884, 8.471, 4.072], [6.851, 4.643, 8.171], [8.894, 5.093, 10.389], [4.437, 7.806, 7.066], [4.41, 2.0, 1.707], [0.932, 1.497, 7.744], [8.739, 1.914, 6.257], [2.985, 7.1, 1.505], [3.277, 10.211, 10.142], [9.704, 10.28, 6.805], [3.22, 4.475, 1.168], [0.388, 10.288, 9.685], [0.725, 5.599, 10.711], [5.374, 7.396, 9.605], [2.311, 0.426, 1.48], [9.864, 1.683, 3.291], [6.079, 9.779, 0.61], [5.568, 0.192, 3.193], [9.122, 2.556, 8.972], [9.626, 6.36, 1.7], [6.23, 2.102, 9.454], [9.553, 4.579, 6.551], [7.017, 2.687, 3.995], [6.61, 10.475, 6.251], [8.718, 10.264, 1.633], [0.563, 3.653, 1.666], [9.055, 7.745, 4.924], [5.936, 4.732, 0.012], [1.413, 4.868, 4.22], [6.92, 6.385, 5.871], [8.136, 7.583, 10.526], [2.141, 9.828, 7.77], [0.009, 7.395, 8.75], [8.075, 10.296, 4.21], [3.547, 1.207, 7.815], [6.155, 2.395, 6.645], [2.723, 7.516, 9.689], [0.704, 1.94, 10.618], [0.689, 7.394, 3.554], [0.672, 8.197, 6.202], [3.262, 2.168, 10.132], [8.242, 10.454, 9.49], [0.078, 9.979, 4.001], [4.239, 1.567, 4.884], [3.444, 5.036, 9.183], [7.637, 7.875, 2.396], [1.636, 5.853, 6.782]], "Y": [[7.453, 0.863, 7.851], [2.198, 9.122, 0.846], [4.965, 0.732, 10.639], [10.605, 6.208, 5.408], [9.746, 8.469, 2.832], [7.44, 4.14, 5.946], [4.481, 3.238, 8.027], [9.643, 0.495, 0.043], [5.127, 4.032, 2.287], [1.243, 5.828, 2.103]], "Zr": [[4.115, 6.136, 10.83], [7.508, 6.279, 1.246], [7.35, 8.466, 5.596], [2.464, 1.457, 6.177], [5.858, 6.51, 7.592], [7.385, 3.749, 9.848], [1.719, 8.824, 4.657]]}}, "structure_relaxed_by_dft": {"cubic_cell_side_angstrom": 10.823, "positions_angstrom": {"Hf": [[3.511, 0.51, 3.172], [6.918, 9.72, 2.44], [4.355, 7.403, 3.234], [3.133, 5.249, 5.474], [2.371, 2.529, 1.101], [6.131, 1.086, 4.984], [3.834, 8.901, 8.523], [9.683, 0.396, 4.96], [1.988, 0.78, 9.249], [10.281, 2.864, 7.286], [8.503, 3.094, 2.726], [10.46, 3.721, 10.522], [6.91, 8.925, 9.617], [10.044, 7.019, 10.582], [1.627, 5.837, 8.719], [0.201, 9.241, 7.85], [0.524, 3.08, 3.758]], "O": [[5.43, 6.573, 1.637], [4.759, 5.006, 6.64], [0.146, 8.385, 0.868], [8.778, 2.657, 0.696], [2.263, 2.274, 3.215], [3.265, 9.219, 2.9], [0.495, 4.088, 8.684], [2.423, 10.7, 4.858], [2.803, 3.392, 6.322], [0.407, 2.009, 5.455], [5.502, 10.127, 8.799], [7.25, 4.581, 2.256], [4.344, 5.334, 3.801], [3.071, 7.258, 4.789], [7.258, 8.122, 7.725], [9.593, 4.288, 3.837], [5.855, 8.46, 4.048], [6.846, 4.613, 8.155], [8.879, 5.088, 10.367], [4.464, 7.798, 7.032], [4.404, 2.0, 1.704], [0.921, 1.471, 7.733], [8.71, 1.92, 6.235], [2.969, 7.091, 1.503], [3.296, 10.184, 10.108], [9.679, 10.276, 6.794], [3.201, 4.472, 1.167], [0.432, 10.241, 9.695], [0.722, 5.58, 10.679], [5.352, 7.405, 9.575], [2.313, 0.432, 1.451], [9.841, 1.678, 3.274], [6.063, 9.738, 0.615], [5.545, 0.196, 3.173], [9.115, 2.559, 8.957], [9.617, 6.333, 1.698], [6.232, 2.082, 9.448], [9.551, 4.574, 6.54], [6.983, 2.683, 3.981], [6.58, 10.428, 6.254], [8.692, 10.244, 1.637], [0.548, 3.644, 1.661], [9.031, 7.761, 4.922], [5.9, 4.73, 0.003], [1.4, 4.856, 4.225], [6.906, 6.36, 5.857], [8.116, 7.565, 10.519], [2.147, 9.796, 7.744], [0.009, 7.379, 8.724], [8.012, 10.34, 4.206], [3.544, 1.187, 7.804], [6.137, 2.369, 6.631], [2.711, 7.505, 9.665], [0.722, 1.948, 10.584], [0.687, 7.375, 3.552], [0.658, 8.194, 6.192], [3.275, 2.173, 10.109], [8.258, 10.413, 9.477], [0.061, 9.964, 3.998], [4.224, 1.554, 4.873], [3.449, 5.037, 9.145], [7.631, 7.853, 2.424], [1.648, 5.865, 6.77]], "Y": [[7.434, 0.845, 7.845], [2.174, 9.107, 0.813], [4.964, 0.722, 10.638], [10.576, 6.21, 5.406], [9.727, 8.453, 2.822], [7.431, 4.115, 5.929], [4.481, 3.217, 8.023], [9.646, 0.478, 0.058], [5.118, 4.016, 2.291], [1.23, 5.819, 2.099]], "Zr": [[4.107, 6.125, 10.808], [7.498, 6.278, 1.259], [7.311, 8.446, 5.599], [2.457, 1.452, 6.165], [5.855, 6.478, 7.588], [7.368, 3.734, 9.85], [1.715, 8.813, 4.645]]}}, "run_times": ["melt and quench on the learned potential PET-MAD-S 1.6 (with VASP's single points, to correct its pressure), 6 runs (97 to 102 atoms): 7,864 to 12,808 s each on 4 vCPUs (AMD EPYC).", "r²SCAN+rVV10 relaxation in VASP, 6 runs (97 to 102 atoms): 257 to 822 s each on 16 vCPUs (AMD EPYC, Intel Xeon).", "r²SCAN response to a field in VASP, 4 runs (97 to 102 atoms): 1,072 to 2,426 s each on 16 vCPUs (AMD EPYC, Intel Xeon).", "r²SCAN+rVV10 force constants in VASP, 4 runs (97 to 102 atoms): 681 to 901 s each on 16 vCPUs (AMD EPYC, Intel Xeon).", "r²SCAN+rVV10 elastic constants in VASP, 6 runs (97 to 102 atoms): 745 to 1,968 s each on 16 vCPUs (AMD EPYC, Intel Xeon).", "HSE06 levels in VASP, 4 runs (97 to 102 atoms): 352 to 438 s each on 16 vCPUs (AMD EPYC, Intel Xeon).", "r²SCAN optical spectrum in VASP, 4 runs (97 to 102 atoms): 751 to 1,193 s each on 16 vCPUs (AMD EPYC, Intel Xeon)."]}